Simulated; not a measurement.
{"formula": "Sc4GaTe2Se", "space_group": "P2/m", "property": "electric field gradients and quadrupole couplings", "method": {"name": "r²SCAN", "program": "dft", "known_error": "In our tests on 74 crystals, 83 quadrupole couplings of various elements lay typically 10% from the measured ones, and within 25% four times in five, though small ones can be far off."}, "notes": ["The gradients are for atoms at rest. Vzz is the tensor's principal value of largest size. A coupling is the size of eQVzz/h, for the isotope's tabulated quadrupole moment Q (Stone, IAEA, INDC(NDS)-0833, 2021). A site's number counts its element's sites in the structure's order.", "Spin–orbit coupling is left out, which can move the gradients at and beside Te. In our tests it moved some heavy elements' by next to nothing, and Bi's in Bi₂Se₃ by over half."], "caution": "Some of these results are doubtful; see the notes after them.", "structure": {"cell": {"a": 6.962, "b": 4.003, "c": 7.056, "beta": 108.97}, "sites": [["Sc", "2m", 0.2492, 0, 0.7814], ["Sc", "2n", 0.2313, 0.5, 0.2198], ["Ga", "1a", 0, 0, 0], ["Te", "1f", 0, 0.5, 0.5], ["Te", "1g", 0.5, 0, 0.5], ["Se", "1e", 0.5, 0.5, 0]], "relaxed_in": "r²SCAN", "starting_structure": "a calculated one from the Alexandria database"}, "values": {"sites": {"Sc1": {"Vzz_1e21_V_per_m2": -2.23, "asymmetry": 0.05, "isotope": "45Sc", "quadrupole_coupling_size_MHz": 11.9, "highest_NQR_line_MHz": 2.54}, "Sc2": {"Vzz_1e21_V_per_m2": 2.06, "asymmetry": 0.05, "isotope": "45Sc", "quadrupole_coupling_size_MHz": 11.0, "highest_NQR_line_MHz": 2.35}, "Ga": {"Vzz_1e21_V_per_m2": -1.2, "asymmetry": 0.19, "Vzz_axis": "at 14° to its shortest bond (to Sc)", "isotope": "69Ga", "quadrupole_coupling_size_MHz": 4.97, "highest_NQR_line_MHz": 2.5}, "Te1": {"Vzz_1e21_V_per_m2": 4.19, "asymmetry": 0.89}, "Te2": {"Vzz_1e21_V_per_m2": 4.82, "asymmetry": 0.18}, "Se": {"Vzz_1e21_V_per_m2": -1.61, "asymmetry": 0.87}}}, "ground_state": {"method": "r²SCAN", "program": "dft", "energy_above_hull_meV_per_atom": 34, "magnetic_order": "none"}, "notes_on_the_results": {"notes": ["By Löwdin's projections, Ga's p orbital along the axis of Vzz holds 1.01 electrons, and the two across it 0.98 each on average. These counts move charge from anions to cations, so they compare only between sites with like neighbours, and to about 0.03 electron. In our tests an imbalance of under 0.2 electron followed the gradient poorly.", "At Sc1, Sc2, Te1, Te2 and Se, a coarser mesh of k-points may change the gradient by up to a quarter, or by 0.04 × 10²¹ V/m² where it is small.", "Where the asymmetry is near 1, Vzz's sign and axis say little."]}, "run_times": {"this_property": ["r²SCAN single point with electric field gradients, 2 runs (8 atoms): 21 s (1,008 k-points) and 35 s (2,000 k-points) on 16 vCPUs (AMD EPYC).", "r²SCAN single point (8 atoms, 432 k-points): 14 s on 16 vCPUs (AMD EPYC).", "Together these used 19 vCPU-minutes."]}}